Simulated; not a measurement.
{"formula": "BaLa4Sb5", "space_group": "Immm", "property": "Bader charges", "method": {"name": "r²SCAN+rVV10, with Bader's analysis of the density", "program": "our DFT code", "known_error": "In our tests on over 100 crystals, our DFT code's and VASP's mean charges of an element differed by 0.01 e in the median, and by about 0.3 e at most, in perchlorates, where our DFT code's match a calculation with all the electrons."}, "notes": ["A Bader charge is not an oxidation state: in a salt it's usually smaller, and in an alloy it also counts how the atoms share the space.", "Our own script averages the atoms' charges, and gives any maximum of the density on a bond between two like atoms of a non-metal or metalloid to those atoms.", "Electrons between the atoms, as in an electride, count as an atom's unless the density has a maximum there.", "The values leave out spin–orbit coupling."], "caution": "The crystal's structure or ground state is in some doubt; see the notes after the results.", "values": {"mean_charges_e": {"Ba": 1.26, "La": 1.6, "Sb": -1.53}, "mean_basin_volumes_Å3": {"Ba": 28.1, "La": 25.0, "Sb": 46.9}}, "structure": {"cell": {"a": 4.656, "b": 6.621, "c": 23.537}, "sites": [["Ba", "2a", 0, 0, 0], ["La", "4i", 0, 0, 0.2028], ["La", "4i", 0, 0, 0.4001], ["Sb", "2d", 0.5, 0, 0.5], ["Sb", "4j", 0.5, 0, 0.1091], ["Sb", "4j", 0.5, 0, 0.3015]], "relaxed_in": "r²SCAN+rVV10", "starting_structure": "a calculated one from the Alexandria database"}, "ground_state": {"method": "r²SCAN+rVV10", "program": "our DFT code", "energy_above_hull_meV_per_atom": 75, "magnetic_order": "none"}, "notes_on_the_results": {"notes": ["The remaining notes are on the crystal's structure and ground state.", "Spin–orbit coupling takes the ground state's density of states at the Fermi level from 0.56 to 0.41 per eV per atom. So large a change may come from a sharp peak, and is then unreliable."]}, "run_times": {"this_property": ["Our DFT code, r²SCAN+rVV10 single point with Bader charges (10 atoms, 288 k-points): 30 s on 16 vCPUs (Intel Xeon)."]}}